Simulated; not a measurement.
{"formula": "Ba2Br3Cl", "space_group": "Pn-3m", "property": "spin–orbit splittings at the band edges", "method": {"name": "r²SCAN with spin–orbit coupling", "program": "dft", "known_error": "In our tests on 11 semiconductors with no atom heavier than tellurium, r²SCAN's split-off energies were typically 5% under the measured ones (in Carrier and Wei, arXiv:cond-mat/0403409), while its gaps are usually too narrow, and its spin splittings have had only one test against measurement (Sakano et al., arXiv:1205.3005)."}, "notes": ["The bands, and so the gap, were made self-consistent with spin–orbit coupling, with no atom moved.", "The crystal has an inversion, which with time reversal keeps every level twofold, so no band's spins are split.", "The remaining notes are on the crystal's structure and ground state.", "The gap of a halide in r²SCAN+rVV10 is typically 25 to 35% too narrow, by our tests."], "values": {"r²SCAN_gap_without_the_coupling_eV": 5.38, "r²SCAN_gap_with_the_coupling_eV": 5.32, "valence_top_at": "Γ", "conduction_bottom_at": "Γ", "valence_split_off_energy_eV": 0.014, "valence_spin_splitting_meV": 0, "valence_spin_splitting_coefficient_α_eV_Å": 0, "conduction_spin_splitting_meV": 0, "conduction_spin_splitting_coefficient_α_eV_Å": 0}, "structure": {"origin_choice": 2, "cell": {"a": 7.579}, "sites": [["Ba", "4b", 0, 0, 0], ["Br", "6d", 0.25, 0.75, 0.75], ["Cl", "2a", 0.25, 0.25, 0.25]], "relaxed_in": "r²SCAN+rVV10", "starting_structure": "a calculated one from the Alexandria database"}, "ground_state": {"method": "r²SCAN+rVV10", "program": "dft", "energy_above_hull_meV_per_atom": 52, "magnetic_order": "none"}, "notes_on_the_results": {"notes": ["Without the coupling, the valence edge at Γ is a threefold level. With it, the edge there is fourfold, counting spins, and a twofold level lies 14 meV lower, which is the split-off energy.", "Without the coupling, the conduction edge at Γ is a threefold level. With it, the second pair of levels there lies under 1 meV higher than the first, and the third 16 meV higher. The closest fit to one threefold level has a split-off energy of 16 meV, with the reverse of the coupling's sign in p orbitals. That doesn't count as a value, since without the coupling another level lies only 58 meV beyond it, and may be among those pairs."]}, "run_times": {"this_property": ["r²SCAN single point, 2 runs (12 atoms): 5 s (3×3×3 k-mesh) and 8 s (5×5×5 k-mesh) on 4 vCPUs (Intel Xeon).", "r²SCAN single point with band energies, 2 runs (12 atoms, 3×3×3 k-mesh): 7 s (bands at 2 k-points) and 10 s (bands at 14 k-points) on 4 vCPUs (Intel Xeon).", "r²SCAN+SOC single point with band energies (12 atoms, 3×3×3 k-mesh, with a search for the band edges over many further k-points): 5 s on 16 vCPUs (AMD EPYC).", "Together these used 3.3 vCPU-minutes."]}}